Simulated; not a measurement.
{"formula": "Se3S2", "space_group": "Cc", "property": "band gap", "method": {"name": "HSE06, without phonons or spin–orbit coupling, but for the values that name the coupling", "program": "dft", "known_error": "In our tests on 150 semiconductors to which it gave 1 to 4 eV, HSE06 missed the measured gap by 0.3 eV on average, and was up to about 1 eV too narrow in ionic ones."}, "notes": ["HSE06's band edges were sought on its k-mesh, at points where the ground state's bands lie at or near their edges, and where its own levels pointed to a narrower gap. So a place that symmetry doesn't fix is usually taken from those bands, and is only rough.", "Coordinates of k are in the reciprocal axes of the conventional cell."], "caution": "The crystal's structure or ground state is in some doubt; see the notes after the results.", "structure": {"cell": {"a": 8.909, "b": 13.42, "c": 5.981, "beta": 114.75}, "sites": [["Se", "4a", 0, 0.0622, 0], ["Se", "4a", 0.1406, 0.3355, 0.477], ["Se", "4a", 0.368, 0.1548, 0.9423], ["S", "4a", 0.2218, 0.179, 0.5437], ["S", "4a", 0.3651, 0.4371, 0.1092]], "relaxed_in": "r²SCAN+rVV10", "starting_structure": "a calculated one from the Open Quantum Materials Database"}, "values": {"band_gap_eV": 2.4, "gap_type": "indirect", "valence_top_at": "Γ", "conduction_bottom_at": "near k = (0.45, 0, −0.45)", "least_direct_gap_eV": 2.57, "least_direct_gap_at": "near k = (0.23, 0, −0.1)", "band_gap_with_spin_orbit_eV": 2.37}, "ground_state": {"method": "r²SCAN+rVV10", "program": "dft", "energy_above_hull_meV_per_atom": 121, "band_gap_eV": 1.76, "magnetic_order": "none"}, "notes_on_the_results": {"notes": ["The gap with spin–orbit coupling is HSE06's, less the 0.03 eV that the coupling takes from the gap in r²SCAN on this structure.", "The remaining notes are on the crystal's structure and ground state.", "The crystal's relaxation moved far from the starting structure."]}, "run_times": {"this_property": ["HSE06 single point with band energies (10 atoms, 36 k-points, bands at 9 k-points): 46 s on 16 vCPUs (AMD EPYC).", "r²SCAN single point, 2 runs (10 atoms): 12 s (36 k-points) and 32 s (144 k-points) on 4 vCPUs (AMD EPYC).", "r²SCAN single point with band energies (10 atoms, 36 k-points, bands at 91 k-points): 16 s on 16 vCPUs (AMD EPYC).", "r²SCAN single point with band energies, 3 runs (10 atoms, 36 k-points): from 19 s (bands at 17 k-points) to 25 s (bands at 37 k-points) on 4 vCPUs (AMD EPYC), summing to 68 s.", "r²SCAN+SOC single point with band energies (10 atoms, 36 k-points, with a search for the band edges over many further k-points): 45 s on 16 vCPUs (AMD EPYC).", "Together these used 36 vCPU-minutes.", "Of these, the runs added for a study of the band edges with spin–orbit coupling (methods run: r²SCAN, r²SCAN+SOC) used 24 vCPU-minutes.", "A calculation may also rest on runs that weren't added for it."]}}